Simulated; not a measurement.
{"formula": "Sr3In4Sn4", "space_group": "Immm", "property": "Mössbauer parameters", "of": {"nucleus": "119Sn"}, "method": {"name": "r²SCAN", "program": "dft", "known_error": "In our tests its isomer shifts missed 27 measured ones by 0.12 mm/s on average, and its splittings were typically a quarter off, and too large for tin(II)."}, "notes": ["The parameters are for atoms at rest. Velocities are for the γ ray of 23.87 keV. The splitting has the sign of eQVzz, for the excited level's tabulated quadrupole moment Q of −132 mb (Stone, IAEA, INDC(NDS)-0833, 2021). A site's number counts its element's sites in the structure's order.", "The isomer shift is against CaSnO₃ or SnO₂, from the density at the nucleus by a straight line that is fitted to the measured shifts of 27 sites. How well it ranks similar crystals hasn't been tested.", "Spin–orbit coupling is left out, which can move the gradients at and beside In and Sn. In our tests it moved some heavy elements' by next to nothing, and Bi's in Bi₂Se₃ by over half.", "The remaining notes are on the crystal's structure and ground state.", "r²SCAN puts grey tin, the reference for Sn, about 0.1 eV per atom too far below white tin, the metal (against the real difference in Mehl et al., arXiv:2010.07168). So a metal's formation energy can be about 0.1 eV too high for each Sn atom, as our fit to measured intermetallics also finds, with a wide scatter. That changes its energy above the hull only where elemental Sn is a competing phase."], "values": {"sites": {"Sn1": {"isomer_shift_mm_per_s": 2.11, "quadrupole_splitting_mm_per_s": 1.67, "Vzz_1e21_V_per_m2": -20.2, "asymmetry": 0.07, "Vzz_axis": "along a"}, "Sn2": {"isomer_shift_mm_per_s": 2.37, "quadrupole_splitting_mm_per_s": 1.13, "Vzz_1e21_V_per_m2": -13.4, "asymmetry": 0.33, "Vzz_axis": "along c"}}, "mean_isomer_shift_mm_per_s": 2.24}, "structure": {"cell": {"a": 5.13, "b": 8.057, "c": 16.453}, "sites": [["Sr", "2a", 0, 0, 0], ["Sr", "4j", 0.5, 0, 0.377], ["In", "8l", 0, 0.299, 0.3276], ["Sn", "4h", 0, 0.185, 0.5], ["Sn", "4i", 0, 0, 0.2127]], "relaxed_in": "r²SCAN", "starting_structure": "a calculated one from the Alexandria database"}, "ground_state": {"method": "r²SCAN", "program": "dft", "energy_above_hull_meV_per_atom": 60, "magnetic_order": "none"}, "notes_on_the_results": {"notes": ["By Löwdin's projections, Sn1's valence shell holds 1.35 s and 2.91 p electrons, of which the p orbital along the axis of Vzz holds 1.19 electrons, and the two across it 0.86 each on average; Sn2's valence shell holds 1.40 s and 2.67 p electrons, of which the p orbital along the axis of Vzz holds 1.02 electrons, and the two across it 0.82 each on average. These counts move charge from anions to cations, so they compare only between sites with like neighbours, and to about 0.03 electron. In our tests such counts followed large changes of a gradient, but not always those of about 10%. In a few test crystals an s electron was worth about +3.6 mm/s of shift, and a p electron −0.4."]}, "run_times": {"this_property": ["r²SCAN single point with electric field gradients (11 atoms, 648 k-points): 17 s on 16 vCPUs (AMD EPYC).", "r²SCAN single point with electric field gradients (11 atoms, 240 k-points): 24 s on 4 vCPUs (AMD EPYC).", "r²SCAN single point (11 atoms, 320 k-points): 17 s on 16 vCPUs (AMD EPYC).", "Together these used 11 vCPU-minutes."]}}